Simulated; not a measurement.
{"formula": "C15H9N3O2", "space_group": "P-1", "property": "relaxed structure and formation energy", "method": {"name": "r²SCAN+rVV10", "program": "dft", "known_error": "On molecular and organic crystals with hydrogen in our tests, none with a Hubbard U, it put 14 formation energies 0.1 eV per atom below their measured enthalpies, and made volumes 5% too small, on average. Its competing phases and elements may have used any of our builds. Put on one zero, their energies agreed within 0.13 meV per atom in nine of ten, but about one magnetic run in fifty ended in another state."}, "notes": ["The hull is built from a list of measured and predicted phases of these elements, in the same method. Most of those were relaxed by a learned potential and then loosely by DFT, which in a few left the potential's cell as it was.", "The formation energy leaves out zero-point energy, which matters with so much hydrogen, and in our tests those of compounds rich in N–H bonds lay 0.06 to 0.19 eV per atom below their measured enthalpies.", "The cohesive energy is relative to free atoms, and not to free molecules.", "An organic compound can lie far above the hull and still keep, since its bonds change only over high barriers.", "The groups are judged by their atoms' distances, and leave out bonds to metals.", "A label such as C1 counts that element's sites, in the structure's order.", "The formation energy is relative to graphite, H₂ molecules, O₂ molecules and N₂ molecules.", "Our list of phases has no other structure of this formula, so none was compared.", "In a crystal of molecules, the gap in r²SCAN+rVV10 was typically 35 to 45% narrower than by G₀W₀ in our tests."], "structure": {"cell": {"a": 6.906, "b": 8.405, "c": 10.475, "alpha": 97.11, "beta": 93.8, "gamma": 113.57}, "sites": [["C", "2i", 0.1037, 0.2534, 0.0858], ["C", "2i", 0.1777, 0.4785, 0.2784], ["C", "2i", 0.1762, 0.7114, 0.4456], ["C", "2i", 0.1908, 0.8796, 0.4836], ["C", "2i", 0.2026, 0.658, 0.3187], ["C", "2i", 0.2399, 0.3441, 0.8874], ["C", "2i", 0.2364, 0.998, 0.3952], ["C", "2i", 0.2435, 0.5677, 0.0637], ["C", "2i", 0.2495, 0.7765, 0.2297], ["C", "2i", 0.2731, 0.2932, 0.7616], ["C", "2i", 0.2682, 0.9481, 0.2704], ["C", "2i", 0.2765, 0.5185, 0.9321], ["C", "2i", 0.3387, 0.4171, 0.6802], ["C", "2i", 0.3452, 0.6429, 0.8486], ["C", "2i", 0.3758, 0.5923, 0.7239], ["H", "2i", 0.1059, 0.0893, 0.9284], ["H", "2i", 0.1385, 0.6181, 0.5123], ["H", "2i", 0.162, 0.9163, 0.581], ["H", "2i", 0.243, 0.1569, 0.7295], ["H", "2i", 0.2424, 0.1287, 0.4227], ["H", "2i", 0.3021, 0.0377, 0.2007], ["H", "2i", 0.3609, 0.3789, 0.5816], ["H", "2i", 0.3714, 0.7774, 0.8845], ["H", "2i", 0.4297, 0.6886, 0.6598], ["O", "2i", -0.0044, 0.1353, 0.1416], ["O", "2i", 0.1623, 0.3738, 0.3513], ["N", "2i", 0.1613, 0.2208, 0.9676], ["N", "2i", 0.1768, 0.434, 0.1409], ["N", "2i", 0.2772, 0.7295, 0.1046]], "relaxed_in": "r²SCAN+rVV10", "before_relaxation": {"source": "a measured one from the Crystallography Open Database", "space_group": "P-1", "cell": {"a": 7.06, "b": 8.494, "c": 10.594, "alpha": 97.82, "beta": 93.66, "gamma": 113.45}, "sites": [["C", "2i", 0.1061, 0.2542, 0.0855], ["C", "2i", 0.178, 0.4802, 0.2771], ["C", "2i", 0.178, 0.7147, 0.4428], ["C", "2i", 0.1952, 0.8814, 0.48], ["C", "2i", 0.2027, 0.6594, 0.317], ["C", "2i", 0.2371, 0.3424, 0.8886], ["C", "2i", 0.2405, 0.9961, 0.3935], ["C", "2i", 0.2421, 0.5658, 0.0645], ["C", "2i", 0.2491, 0.7746, 0.2308], ["C", "2i", 0.2691, 0.2909, 0.7642], ["C", "2i", 0.2696, 0.9444, 0.2701], ["C", "2i", 0.2739, 0.5147, 0.9332], ["C", "2i", 0.3338, 0.4118, 0.685], ["C", "2i", 0.3418, 0.636, 0.8509], ["C", "2i", 0.3712, 0.5843, 0.7277], ["H", "2i", 0.1439, 0.1164, 0.9407], ["H", "2i", 0.15, 0.6386, 0.5013], ["H", "2i", 0.1765, 0.9176, 0.5633], ["H", "2i", 0.2467, 0.1758, 0.7352], ["H", "2i", 0.2513, 0.1088, 0.4191], ["H", "2i", 0.3028, 0.0228, 0.2132], ["H", "2i", 0.3528, 0.3776, 0.6013], ["H", "2i", 0.3672, 0.7519, 0.8795], ["H", "2i", 0.4163, 0.6652, 0.6731], ["O", "2i", 0.0031, 0.139, 0.1413], ["O", "2i", 0.1622, 0.3783, 0.3488], ["N", "2i", 0.1594, 0.2213, 0.9684], ["N", "2i", 0.1769, 0.4344, 0.1408], ["N", "2i", 0.2758, 0.7254, 0.1044]]}}, "values": {"formation_energy_eV_per_atom": -0.131, "energy_above_hull_meV_per_atom": 196, "cohesive_energy_eV_per_atom": 5.54, "band_gap_eV": 2.7, "gap_is_direct": false, "least_direct_gap_eV": 2.74, "density_g_per_cm3": 1.59, "volume_Å3_per_atom": 9.46, "magnetic_order": "none", "covalent_groups_of_non_metals_per_formula_unit": {"C15H9N3O2": 1}, "dimensions_of_bonding": 0, "is_polar": false, "nearest_neighbours_Å": {"H–N": 1.03, "C–H": 1.08, "C–O": 1.21, "C–N": 1.3, "C–C": 1.38}, "neighbours": {"C1": "1 O at 1.22 Å and 2 N at 1.35 and 1.42 Å", "C2": "1 O at 1.21 Å, 1 N at 1.44 Å and 1 C at 1.45 Å", "C3, C4, C7, C10, C11, C13, C14 and C15": "1 H at 1.08 Å and 2 C at 1.38 to 1.40 Å (C–C–C 119 to 121°)", "C5 and C12": "3 C at 1.40 to 1.45 Å", "C6 and C9": "1 N at 1.37 to 1.38 Å and 2 C at 1.40 to 1.41 Å", "C8": "2 N at 1.30 and 1.41 Å and 1 C at 1.45 Å", "H1": "1 N at 1.03 Å, facing 1 O at 1.77 Å (N–H···O 178°)", "H2, H3, H4, H5, H6, H7, H8 and H9": "1 C at 1.08 Å", "O1 and O2": "1 C at 1.21 to 1.22 Å", "N1": "1 H at 1.03 Å and 2 C at 1.35 and 1.38 Å (C–N–C 125°)", "N2": "3 C (1 at 1.41, 1 at 1.42 and 1 at 1.44 Å)", "N3": "2 C at 1.30 and 1.37 Å (119° apart)"}, "lowest_mixture_of_other_formulas": [{"formula": "C", "share_of_atoms": 0.483}, {"formula": "NH4CH2O2N", "space_group": "Ibam", "share_of_atoms": 0.379, "formation_energy_eV_per_atom": -0.731, "structure_is_from": "the Materials Project"}, {"formula": "NH3", "space_group": "P2_13", "share_of_atoms": 0.138, "formation_energy_eV_per_atom": -0.365, "structure_is_from": "the Materials Project"}], "energy_above_that_mixture_meV_per_atom": 196}, "measured": ["Measured at 200 K: a = 7.060 Å, b = 8.494 Å, c = 10.594 Å, α = 97.82°, β = 93.66° and γ = 113.45° (Bergman et al., The Journal of organic chemistry, 2014; COD 4029939). The relaxed volume is 4.2% smaller. In the measured cell, the relaxed fractional coordinates put every atom but H within 0.08 Å of its measured place, and every H within 0.29 Å. A measured place of H is often rough, above all where it was found with X-rays, which hardly see H and put it too near the atom that it is bonded to."], "notes_on_the_results": {"notes": ["DFT reaches this structure both by itself and after a learned potential has taken the relaxation's first steps. No distortion of lower symmetry was looked for, except any that an order of spins or orbitals brings, so the crystal may be unstable against one.", "The strongest bonds, judged by their lengths, form separate C₁₅H₉O₂N₃ groups, and the shortest contact between those is H–O at 1.77 Å. Between atoms other than H it is O–N at 2.80 Å.", "No moments survive from a start with parallel spins.", "The band gap is indirect, from a point near k = (0.22, 0.08, 0.01) to the zone-boundary point k = (0.5, −0.5, 0.5). The least direct gap lies at the zone-boundary point k = (0.5, 0, 0). Here k is in the reciprocal axes of the conventional cell."]}, "run_times": {"relaxation_and_ground_state": ["The learned potential PET-MAD, first guess at the structure, which DFT may not use (58 atoms): 35 s on 4 vCPUs (Intel Xeon).", "r²SCAN+rVV10 single point, 2 runs (58 atoms, spin-polarised): 10 s (18 k-points) and 23 s (24 k-points) on 16 vCPUs (AMD EPYC).", "r²SCAN+rVV10 relaxation, 5 runs (58 atoms): from 11 s (24 k-points, 2 steps) to 28 s (18 k-points, 13 steps) on 16 vCPUs, summing to 1.7 min.", "r²SCAN+rVV10 single point with band energies, 3 runs (58 atoms, 24 k-points): from 8 s (bands at 15 k-points) to 25 s (bands at 86 k-points) on 16 vCPUs (AMD EPYC), summing to 47 s.", "Together these used 50 vCPU-minutes."]}}